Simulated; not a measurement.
{"material": "amorphous Pb₂₉Zn₁₇La₁₀Te₄₄ oxide", "nominal_atomic_percent": {"La": 4.02, "O": 59.84, "Pb": 11.65, "Te": 17.67, "Zn": 6.83}, "how_its_cells_were_made": "The learned potential PET-MAD-S 1.6 cooled 6 melts of about 102 atoms (starting temperature 3600 to 4200 K) at 79 to 92 K/ps, with its pressure corrected to DFT's, to 45% of their starting temperature, and then to 300 K in a few ps. VASP, in r²SCAN+rVV10 without spin, then relaxed each glass's atoms and volume at 0 K. Springs kept the hot anions from pairing. So fast a quench leaves more disorder than a real glass has, and the composition may really crystallise or unmix.", "cell": "Number 3 of 6. One cell's values scatter about the glass's.", "atoms_in_the_cell": {"La": 4, "O": 61, "Pb": 12, "Te": 18, "Zn": 7}, "structure": {"method": "A learned potential's quench, last relaxed in r²SCAN+rVV10 by our DFT code.", "cubic_cell_side_angstrom": 12.337, "positions_angstrom": {"La": [[10.52, 2.33, 12.25], [3.32, 8.15, 7.9], [4.43, 0.63, 7.71], [8.42, 4.0, 2.83]], "O": [[9.62, 5.8, 9.96], [9.06, 7.35, 0.46], [2.25, 4.02, 11.34], [10.34, 8.5, 2.48], [6.46, 12.29, 6.54], [4.25, 7.3, 12.29], [10.4, 3.79, 8.15], [3.41, 5.13, 5.41], [3.92, 2.87, 8.87], [11.93, 0.97, 8.5], [2.63, 0.88, 10.56], [10.0, 2.13, 2.24], [7.18, 0.42, 0.56], [8.87, 0.1, 5.11], [2.8, 9.73, 0.08], [10.93, 11.34, 3.67], [7.26, 7.37, 10.66], [5.13, 7.19, 2.96], [8.87, 0.99, 7.66], [2.09, 0.14, 7.75], [2.87, 8.46, 5.25], [3.83, 5.75, 8.09], [2.56, 1.9, 0.82], [4.51, 10.45, 7.0], [7.06, 9.63, 1.84], [0.29, 1.31, 11.49], [5.21, 8.29, 9.42], [9.43, 4.49, 0.61], [5.43, 12.29, 2.84], [11.66, 3.96, 10.68], [5.34, 0.07, 9.94], [1.61, 6.61, 6.88], [2.38, 8.15, 10.11], [4.08, 12.15, 0.1], [6.76, 4.21, 0.81], [6.12, 9.53, 4.69], [0.93, 2.13, 3.5], [1.47, 9.76, 7.25], [8.74, 4.2, 5.24], [7.17, 2.02, 2.9], [6.02, 4.76, 3.87], [7.86, 6.64, 3.18], [8.38, 2.91, 11.09], [8.05, 8.44, 8.36], [0.2, 9.08, 4.73], [11.74, 8.26, 0.05], [6.43, 2.24, 8.24], [2.24, 4.88, 1.73], [0.81, 4.45, 5.65], [5.83, 10.15, 11.63], [5.86, 4.34, 10.13], [10.95, 11.73, 0.86], [4.04, 2.67, 3.13], [5.71, 7.99, 6.93], [12.1, 11.68, 6.35], [4.37, 2.09, 5.86], [10.96, 2.63, 5.72], [8.93, 10.33, 11.71], [0.05, 3.47, 1.05], [9.89, 0.45, 10.85], [10.9, 4.56, 3.66]], "Pb": [[5.05, 9.78, 2.69], [1.14, 2.42, 9.57], [1.53, 6.49, 4.52], [9.12, 0.06, 2.73], [12.1, 10.13, 2.37], [4.71, 5.42, 1.44], [9.34, 8.17, 10.38], [4.23, 2.65, 11.26], [3.69, 0.75, 4.16], [0.9, 2.17, 5.66], [7.66, 1.0, 9.89], [10.32, 10.52, 5.55]], "Te": [[5.94, 1.35, 1.66], [1.06, 4.8, 0.22], [10.79, 7.16, 1.19], [5.47, 3.9, 8.37], [6.33, 6.59, 4.28], [0.48, 11.62, 8.09], [7.96, 4.65, 11.72], [10.59, 11.18, 11.45], [6.65, 7.26, 8.72], [1.84, 0.45, 12.26], [6.24, 9.84, 6.52], [2.4, 4.9, 7.05], [11.16, 5.08, 9.25], [7.77, 1.23, 6.13], [1.73, 9.94, 5.37], [10.56, 4.51, 5.53], [4.35, 11.11, 10.91], [2.45, 8.0, 11.95]], "Zn": [[8.27, 8.25, 2.1], [4.59, 3.67, 4.73], [7.33, 10.84, 0.39], [5.68, 8.22, 11.37], [2.26, 2.99, 2.43], [11.64, 2.88, 2.92], [10.55, 1.9, 7.57]]}}, "density": {"method": "The volume that VASP's r²SCAN+rVV10 gave after the learned potential's quench.", "known_error": "It was 4% from the measured density (root mean square) in 45 oxide glasses and dense films.", "g_per_cm3": 5.99}, "thermal_conductivity": {"method": "Calculated by the harmonic theory of Allen and Feldman, in r²SCAN+rVV10 without spin, by our plane-wave PAW DFT code. That relaxed the cell's atoms again at its volume, to 0.003 eV/Å, and found its force constants by perturbation theory, at 500 eV and Γ. They were interpolated to 4×4×4 wavevectors, with the long-ranged forces of the Born charges. A mode's diffusivity sums its couplings to the others by the heat flux, and we gave that sum's delta function a Gaussian's standard deviation of 0.71 meV, which is four spacings of the lower half of the modes. The modes have Bose–Einstein statistics, and the structure is frozen at every temperature. Anharmonicity, the long free paths of sound waves, any electrons' heat and a film's interfaces are left out.", "known_error": "It usually reads low, and it failed its check on films. For about 55 bulk oxide glasses at room temperature, it gave a median 0.8 of the measured value, and 0.65 to 1.1 for eight in ten. About a quarter of those were measured as diffusivities, which we multiplied by our own heat capacities. For 19 oxide and nitride films the median was 0.8 too, but that range was 0.5 to 1.6, and it predicted the changes between one laboratory's films no better than assuming none. In–Zn and In–Ga–Zn oxides read 0.45 to 0.75, and no oxide of Hf or Zr could be checked. Other temperatures are nearly unchecked, and the cold values can be much lower still, as Si₃N₄'s was at 100 K.", "cautions": ["Some of these results are doubtful; see the notes after them."], "at_300_k_w_per_m_k": 0.336, "along_x_y_and_z_at_300_k_w_per_m_k": [0.347, 0.311, 0.351], "by_temperature_w_per_m_k": {"100 K": 0.227, "150 K": 0.272, "200 K": 0.301, "250 K": 0.322, "300 K": 0.336, "400 K": 0.355, "500 K": 0.365, "600 K": 0.371}, "notes_on_the_results": {"cautions": ["In this cell, some interpolated modes away from Γ are imaginary, and are left out."]}}, "dielectric_response": {"method": "Perturbation theory in r²SCAN+rVV10 by our DFT code, on a shifted 2×2×2 mesh, with the ions' part from the harmonic modes at Γ. One soft mode can dominate that part in a cell.", "known_error": "These weren't themselves checked against measurements. In 356 oxide cells both constants were a median 2% above those of a method in VASP, whose static constant erred by about 25% against measured oxides. That one was 1.6 to 1.8 times too high for five of nine films with much La or Zr, and only 0.4 to 0.6 of the four highest measured constants, those of Nb₂O₅, SrTa₂O₆, LaLuO₃ and a bismuth borate.", "electronic_dielectric_constant": 4.02, "static_dielectric_constant": 16.2, "mean_born_charges_e": {"La": 4.21, "O": -2.06, "Pb": 2.87, "Te": 3.31, "Zn": 2.13}}, "run_times": ["r²SCAN+rVV10 relaxation, perturbation theory with a field and Allen–Feldman sums in our DFT code (102 atoms): 979 s on 16 vCPUs (AMD EPYC)."]}